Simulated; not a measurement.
{"formula": "LaPt4GaAl2", "space_group": "R-3m", "property": "optical response and colour of a metal", "method": {"name": "r²SCAN", "program": "dft", "known_error": "In our tests on 21 metals, its reflectance near 633 nm missed the measured one by 4 percentage points in the median, but by 19 to 28 in copper, TiN and AuAl₂, and in an earlier test by 38 in VN."}, "notes": ["The spectrum is that of independent particles, without local fields or spin–orbit coupling. The free electrons' damping isn't calculated, but taken as 0.1 eV. The transitions between bands are smeared by 0.1 eV, and their lifetimes, which would smooth peaks and dips, are left out.", "A reflectance is a flat surface's at normal incidence, and the colour is that of its mirror reflection in daylight. They and ε are means over polarisations. The film is free-standing and has that mean ε, and the sunlight is AM1.5G. The sphere is far smaller than the wavelength, and a value for a range is a mean over photon energy.", "r²SCAN misplaces the f levels of La, so the transitions from or to them are unreliable.", "The lowest plasmon is taken as the first energy at which ε₁ rises through zero with an ε₂ under 2, or under 5 if that zero is sharp. The strongest peak of energy loss can lie far higher. Over 8 eV ε₁ often grazes zero, so the plasmon can be many eV wide, and another zero could have counted. Its energy hasn't been tested against measurement."], "structure": {"cell": {"a": 4.271, "c": 27.078}, "sites": [["La", "3a", 0, 0, 0], ["Pt", "6c", 0, 0, 0.1365], ["Pt", "6c", 0, 0, 0.4065], ["Ga", "3b", 0, 0, 0.5], ["Al", "6c", 0, 0, 0.2388]], "relaxed_in": "r²SCAN", "starting_structure": "a calculated one from the Alexandria database"}, "values": {"unscreened_plasma_energy_of_free_electrons_eV": 4.71, "least_unscreened_plasma_energy_over_polarisations_eV": 2.66, "polarisation_of_plasmon_and_onset": "across c", "lowest_plasmon_eV": 15.55, "interband_onset_eV": null, "reflectance_percent": {"450 nm": 47, "550 nm": 63, "633 nm": 66, "650 nm": 67}, "permittivity_at_633_nm": {"ε1": -10, "ε2": 22}, "interband_ε2": {"0.5 eV": 22, "0.75 eV": 44, "1 eV": 49, "1.25 eV": 34, "1.5 eV": 33, "2 eV": 20, "3 eV": 9.3, "5 eV": 7.3}, "plasmonic_quality_−ε1/ε2_at_633_nm": 0.47, "colour_CIELAB": {"L*": 83, "a*": -2, "b*": 14, "C*": 14}, "sunlight_absorbed_by_an_opaque_piece_percent": 37, "daylight_through_a_10_nm_film_percent": 27, "width_of_hyperbolic_range_eV": 0.1, "absorption_of_a_small_sphere_in_water_um2_per_um3": {"400 to 700 nm": 22, "700 to 1350 nm": 3.6}, "mean_interband_ε2_from_800_to_2500_nm": 38}, "ground_state": {"method": "r²SCAN", "program": "dft", "energy_above_hull_meV_per_atom": 69, "magnetic_order": "none"}, "notes_on_the_results": {"notes": ["The free electrons' plasma energy is 4.71 eV (5.4 across c and 2.7 along c). The plasmon is given for light polarised across c, where the crystal conducts best. That polarisation's ε₁ first rises through zero at 3.06 eV, but with an ε₂ of 7.9 that is too damped to count as a plasmon. The lowest zero that is sharp, or has little loss, is the plasmon at 15.55 eV.", "Up to 8 eV, the mean ε₂ of the transitions between bands has a local peak of 49 at 1.0 eV. For light polarised across c, the ε₂ of the transitions between bands is already over 1 at 0.3 eV, the lowest energy that is looked at, so no onset is given. A clear window, in which it stays under 1 just above the plasmon, is looked for only where the plasmon lies under 5 eV.", "The absorption of a small sphere of it in water has no strong, clear peak between 0.5 and 5 eV, but rises to 60 μm² per μm³ by 5 eV. The sphere's plasmon needs ε₁ near −3.5 and a small ε₂.", "From 0.45 eV to 0.55 eV the crystal is hyperbolic: ε₁ is negative for one polarisation and positive for another, and in both larger in size than ε₂. The loss matters least at 0.48 eV, where ε is −75 + 52i across c and 23 + 16i along c. Its lower end is set by the positive ε₁, and just beyond it ε is 16 + 16i along c. Its upper end is set by the negative ε₁, and just beyond it ε is −42 + 44i across c."]}, "run_times": {"this_property": ["r²SCAN single point with independent-particle optics (8 atoms, 400 k-points, 127 bands, k·p interpolation between the k-points): 95 s on 4 vCPUs (AMD EPYC)."]}}